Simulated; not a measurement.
{"material": "In₀.₁₈₇₅Al₀.₃₇₅Ga₀.₄₃₇₅N/GaN on GaN(0001)", "family": "junctions of wurtzite nitrides and oxides", "design": {"substrate": "GaN", "face": "0001", "first": "In0.1875Al0.375Ga0.4375N", "second": "GaN"}, "junction": "In₀.₁₈₇₅Al₀.₃₇₅Ga₀.₄₃₇₅N/GaN on GaN(0001)", "substrate": "GaN", "face": "0001", "method": "VASP. Each layer is strained to the substrate's lattice and relaxed in r²SCAN+rVV10. Its band edges are HSE06's, plus the shift that spin–orbit coupling gives the valence edge in r²SCAN. A superlattice of the two, relaxed in r²SCAN, lines them up. An alloy's conduction edge is the centre of its lowest unfolded valley.", "check_against_measurements": {"summary": "Against ten measured wurtzite junctions, all with GaN or ZnO as one side, changes in the barrier for holes were worse than predicting none. That comes from ScAlN on GaN, which missed a second-hand value (Jin et al., 2020, as quoted by Lonergan et al., 2026) by 0.79 eV. Our DFT code gives the same barrier within 0.01, and the cause is unchecked. Scandium was left out of these rules after that was seen. The other nine missed by 0.07 on average, where their measured barriers average only 0.11 and none is over 0.25, so they miss the bar too. Of four barriers for electrons, two came out at about half the measured value, and one at over twice it. Larger barriers are unchecked, and the gaps weren't scored.", "properties": {"barrier for electrons": {"bar": "missed, with only four measured junctions against the six needed, which were 0.18 eV off on barriers that average 0.33", "least_change_taken_as_resolved": "0.35 eV"}, "barrier for holes": {"bar": "missed, with an error in a change of 0.25 eV, or 0.09 without one junction with scandium, where predicting no change has 0.17 and the bar is half of that", "least_change_taken_as_resolved": "0.35 eV"}}, "failed": {"barrier for holes, counting one junction with scandium, which was then left out of the family": "an error in a change of 0.25 eV, against a bar of 0.09 and 0.17 for predicting no change"}}, "limits": "The atoms are at rest and the interfaces abrupt. Each layer is taken as coherent and uniform, whether or not it could be grown so. This method's gaps are mostly too small, by up to about 0.3 eV in cubic III–V compounds, 0.5 in cubic II–VI ones and 0.9 in ZnO, so it can close a narrow gap that is really open. On this polar face the layers' polarisation gives them fields. The barriers are the steps at the interfaces, without those. An alloy's small cell can split its top valence bands without any strain, which lifts its valence edge. The small cell also mixes the valleys, so the conduction edge can lie 0.3 eV above the cell's lowest level, and is then uncertain by about 0.1. The line-up is the mean over two cuts of the alloy's cell, of which the first is shown.", "definition": "A barrier is the step in energy that a carrier meets in passing from the first layer into the second, as the mean of the superlattice's two interfaces. For electrons it is the second layer's conduction edge less the first's, and for holes the first layer's valence edge less the second's.", "barriers_eV": {"HSE06": {"electrons": 0.097, "holes": -0.074}, "HSE06 with spin–orbit coupling": {"electrons": 0.097, "holes": -0.075}}, "alignment_as_calculated": "of type II, with electrons in the first layer and holes in the second, whose edges lie 3.13 eV apart, though its smaller barrier is near enough to zero for the method's error to change the type", "fields_along_0001_in_the_superlattices_layers_MV_per_cm": [-0.2, 0.3], "first_layer": {"material": "In0.1875Al0.375Ga0.4375N", "cell": "one special quasirandom structure of 32 atoms", "unstrained_a_by_Vegards_law_A": 3.219, "mean_strain_in_plane_percent": -1.15, "strain_along_growth_axis_percent": 0.83, "mean_tensile_stress_in_plane_GPa": -4.8, "mean_bond_lengths_A": {"Al–N": 1.896, "Ga–N": 1.952, "In–N": 2.095}, "band_gap_eV": {"HSE06": 3.202, "HSE06 with spin–orbit coupling": 3.201}, "HSE06_valleys_above_conduction_edge_eV": {"Γ": [0.0], "U": [2.04, 2.04, 2.04], "K": [2.69], "M": [3.06, 3.0, 2.99]}, "r2SCAN_splitting_of_top_two_valence_bands_by_strain_and_the_cells_low_symmetry_eV": 0.043, "structure_before_relaxing": {"cell_A": [[6.364, 0.0, 0.0], [-3.182, 5.511, 0.0], [0.0, 0.0, 10.476]], "symbols": ["Ga", "N", "Ga", "N", "In", "N", "Al", "N", "Ga", "N", "Ga", "N", "Al", "N", "In", "N", "Al", "N", "In", "N", "Al", "N", "Ga", "N", "Al", "N", "Ga", "N", "Al", "N", "Ga", "N"], "positions_A": [[0.0, 1.837, 1.31], [0.0, 1.837, 3.274], [1.591, 0.919, 3.929], [1.591, 0.919, 0.655], [0.0, 1.837, 6.548], [0.0, 1.837, 8.512], [1.591, 0.919, 9.167], [1.591, 0.919, 5.893], [-1.591, 4.593, 1.31], [-1.591, 4.593, 3.274], [0.0, 3.674, 3.929], [0.0, 3.674, 0.655], [-1.591, 4.593, 6.548], [-1.591, 4.593, 8.512], [0.0, 3.674, 9.167], [0.0, 3.674, 5.893], [3.182, 1.837, 1.31], [3.182, 1.837, 3.274], [4.773, 0.919, 3.929], [4.773, 0.919, 0.655], [3.182, 1.837, 6.548], [3.182, 1.837, 8.512], [4.773, 0.919, 9.167], [4.773, 0.919, 5.893], [1.591, 4.593, 1.31], [1.591, 4.593, 3.274], [3.182, 3.674, 3.929], [3.182, 3.674, 0.655], [1.591, 4.593, 6.548], [1.591, 4.593, 8.512], [3.182, 3.674, 9.167], [3.182, 3.674, 5.893]]}, "structure_after_relaxing": {"cell_A": [[6.364, 0.0, 0.0], [-3.182, 5.511, 0.0], [0.0, 0.0, 10.491]], "symbols": ["Ga", "N", "Ga", "N", "In", "N", "Al", "N", "Ga", "N", "Ga", "N", "Al", "N", "In", "N", "Al", "N", "In", "N", "Al", "N", "Ga", "N", "Al", "N", "Ga", "N", "Al", "N", "Ga", "N"], "positions_A": [[0.026, 1.814, 1.303], [0.099, 1.88, 3.256], [1.624, 0.927, 3.909], [1.639, 0.905, 0.613], [0.027, 1.839, 6.593], [0.023, 1.716, 8.7], [1.593, 0.897, 9.198], [1.734, 0.862, 5.856], [-1.614, 4.592, 1.346], [-1.604, 4.59, 3.299], [0.023, 3.691, 3.902], [0.028, 3.698, 0.839], [-1.592, 4.614, 6.5], [-1.692, 4.7, 8.405], [-0.023, 3.723, 9.228], [0.009, 3.824, 5.879], [3.166, 1.843, 1.254], [3.085, 1.907, 3.129], [4.741, 0.92, 3.929], [4.732, 0.879, 0.714], [3.168, 1.834, 6.592], [3.129, 1.817, 8.518], [4.748, 0.894, 9.213], [4.64, 0.86, 6.033], [1.615, 4.572, 1.321], [1.622, 4.486, 3.189], [3.174, 3.655, 3.943], [3.155, 3.657, 0.638], [1.598, 4.597, 6.548], [1.677, 4.639, 8.425], [3.181, 3.688, 9.146], [3.181, 3.662, 5.942]]}}, "second_layer": {"material": "GaN", "cell": "four atoms", "unstrained_a_by_Vegards_law_A": 3.182, "mean_strain_in_plane_percent": 0.0, "strain_along_growth_axis_percent": -0.0, "mean_tensile_stress_in_plane_GPa": 0.0, "mean_bond_lengths_A": {"Ga–N": 1.947}, "band_gap_eV": {"HSE06": 3.224, "HSE06 with spin–orbit coupling": 3.223}, "HSE06_valleys_above_conduction_edge_eV": {"Γ": [-0.0], "U": [2.18, 2.18, 2.18], "K": [3.11], "M": [3.15, 3.15, 3.15]}, "r2SCAN_splitting_of_top_two_valence_bands_eV": 0.004, "structure_before_relaxing": {"cell_A": [[3.182, 0.0, 0.0], [-1.591, 2.756, 0.0], [0.0, 0.0, 5.181]], "symbols": ["Ga", "N", "Ga", "N"], "positions_A": [[0.0, 1.837, 1.295], [0.0, 1.837, 3.238], [1.591, 0.919, 3.886], [1.591, 0.919, 0.648]]}, "structure_after_relaxing": {"cell_A": [[3.182, 0.0, 0.0], [-1.591, 2.756, 0.0], [0.0, 0.0, 5.181]], "symbols": ["Ga", "N", "Ga", "N"], "positions_A": [[0.0, 1.837, 1.291], [0.0, 1.837, 3.243], [1.591, 0.919, 3.881], [1.591, 0.919, 0.652]]}}, "superlattice_before_relaxing": {"cell_A": [[6.364, 0.0, 0.0], [-3.182, 5.511, 0.0], [0.0, 0.0, 31.279]], "symbols": ["Ga", "N", "Ga", "N", "In", "N", "Al", "N", "Ga", "N", "Ga", "N", "Al", "N", "In", "N", "Al", "N", "In", "N", "Al", "N", "Ga", "N", "Al", "N", "Ga", "N", "Al", "N", "Ga", "N", "Ga", "N", "Ga", "N", "Ga", "N", "Ga", "N", "Al", "N", "In", "N", "Al", "N", "Ga", "N", "Ga", "N", "Ga", "N", "Ga", "N", "Ga", "N", "Ga", "N", "Ga", "N", "Ga", "N", "Ga", "N", "Ga", "N", "Ga", "N", "Ga", "N", "Ga", "N", "Ga", "N", "Ga", "N", "Ga", "N", "Ga", "N", "Ga", "N", "Ga", "N", "Ga", "N", "Ga", "N", "Ga", "N", "Ga", "N", "Ga", "N", "Ga", "N"], "positions_A": [[0.026, 1.814, 1.303], [0.099, 1.88, 3.256], [1.624, 0.927, 3.909], [1.639, 0.905, 0.613], [0.027, 1.839, 6.593], [0.023, 1.716, 8.7], [1.593, 0.897, 9.198], [1.734, 0.862, 5.856], [-1.614, 4.592, 1.346], [-1.604, 4.59, 3.299], [0.023, 3.691, 3.902], [0.028, 3.698, 0.839], [-1.592, 4.614, 6.5], [-1.692, 4.7, 8.405], [-0.023, 3.723, 9.228], [0.009, 3.824, 5.879], [3.166, 1.843, 1.254], [3.085, 1.907, 3.129], [4.741, 0.92, 3.929], [4.732, 0.879, 0.714], [3.168, 1.834, 6.592], [3.129, 1.817, 8.518], [4.748, 0.894, 9.213], [4.64, 0.86, 6.033], [1.615, 4.572, 1.321], [1.622, 4.486, 3.189], [3.174, 3.655, 3.943], [3.155, 3.657, 0.638], [1.598, 4.597, 6.548], [1.677, 4.639, 8.425], [3.181, 3.688, 9.146], [3.181, 3.662, 5.942], [0.026, 1.814, 11.794], [0.099, 1.88, 13.747], [1.624, 0.927, 14.4], [1.639, 0.905, 11.104], [-1.614, 4.592, 11.837], [-1.604, 4.59, 13.789], [0.023, 3.691, 14.392], [0.028, 3.698, 11.33], [3.166, 1.843, 11.744], [3.085, 1.907, 13.62], [4.741, 0.92, 14.419], [4.732, 0.879, 11.205], [1.615, 4.572, 11.812], [1.622, 4.486, 13.679], [3.174, 3.655, 14.434], [3.155, 3.657, 11.129], [0.0, 1.837, 17.027], [-0.0, 1.837, 18.979], [1.591, 0.919, 19.617], [1.591, 0.919, 16.388], [0.0, 1.837, 22.207], [-0.0, 1.837, 24.159], [1.591, 0.919, 24.798], [1.591, 0.919, 21.569], [0.0, 1.837, 27.388], [-0.0, 1.837, 29.34], [1.591, 0.919, 29.979], [1.591, 0.919, 26.75], [-1.591, 4.593, 17.027], [-1.591, 4.593, 18.979], [-0.0, 3.674, 19.617], [0.0, 3.674, 16.388], [-1.591, 4.593, 22.207], [-1.591, 4.593, 24.159], [-0.0, 3.674, 24.798], [0.0, 3.674, 21.569], [-1.591, 4.593, 27.388], [-1.591, 4.593, 29.34], [-0.0, 3.674, 29.979], [0.0, 3.674, 26.75], [3.182, 1.837, 17.027], [3.182, 1.837, 18.979], [4.773, 0.919, 19.617], [4.773, 0.919, 16.388], [3.182, 1.837, 22.207], [3.182, 1.837, 24.159], [4.773, 0.919, 24.798], [4.773, 0.919, 21.569], [3.182, 1.837, 27.388], [3.182, 1.837, 29.34], [4.773, 0.919, 29.979], [4.773, 0.919, 26.75], [1.591, 4.593, 17.027], [1.591, 4.593, 18.979], [3.182, 3.674, 19.617], [3.182, 3.674, 16.388], [1.591, 4.593, 22.207], [1.591, 4.593, 24.159], [3.182, 3.674, 24.798], [3.182, 3.674, 21.569], [1.591, 4.593, 27.388], [1.591, 4.593, 29.34], [3.182, 3.674, 29.979], [3.182, 3.674, 26.75]]}, "superlattice_after_relaxing": {"cell_A": [[6.364, 0.0, 0.0], [-3.182, 5.511, 0.0], [0.0, 0.0, 31.279]], "symbols": ["Ga", "N", "Ga", "N", "In", "N", "Al", "N", "Ga", "N", "Ga", "N", "Al", "N", "In", "N", "Al", "N", "In", "N", "Al", "N", "Ga", "N", "Al", "N", "Ga", "N", "Al", "N", "Ga", "N", "Ga", "N", "Ga", "N", "Ga", "N", "Ga", "N", "Al", "N", "In", "N", "Al", "N", "Ga", "N", "Ga", "N", "Ga", "N", "Ga", "N", "Ga", "N", "Ga", "N", "Ga", "N", "Ga", "N", "Ga", "N", "Ga", "N", "Ga", "N", "Ga", "N", "Ga", "N", "Ga", "N", "Ga", "N", "Ga", "N", "Ga", "N", "Ga", "N", "Ga", "N", "Ga", "N", "Ga", "N", "Ga", "N", "Ga", "N", "Ga", "N", "Ga", "N"], "positions_A": [[0.011, 1.857, 1.3], [0.087, 1.905, 3.247], [1.614, 0.935, 3.884], [1.618, 0.939, 0.67], [0.02, 1.845, 6.574], [0.019, 1.721, 8.682], [1.589, 0.901, 9.176], [1.724, 0.868, 5.833], [-1.601, 4.597, 1.302], [-1.605, 4.597, 3.264], [0.008, 3.707, 3.902], [0.023, 3.706, 0.67], [-1.604, 4.623, 6.482], [-1.7, 4.704, 8.387], [-0.029, 3.73, 9.203], [0.0, 3.834, 5.872], [3.163, 1.861, 1.267], [3.082, 1.915, 3.133], [4.738, 0.921, 3.907], [4.736, 0.907, 0.723], [3.16, 1.843, 6.564], [3.123, 1.823, 8.492], [4.741, 0.899, 9.189], [4.634, 0.866, 6.013], [1.591, 4.582, 1.275], [1.593, 4.49, 3.149], [3.16, 3.672, 3.908], [3.148, 3.668, 0.673], [1.593, 4.605, 6.532], [1.675, 4.643, 8.407], [3.176, 3.69, 9.131], [3.171, 3.674, 5.913], [0.024, 1.808, 11.756], [0.101, 1.864, 13.695], [1.607, 0.923, 14.392], [1.642, 0.902, 11.08], [-1.609, 4.592, 11.819], [-1.591, 4.586, 13.777], [0.027, 3.658, 14.365], [0.028, 3.696, 11.304], [3.166, 1.834, 11.735], [3.091, 1.884, 13.62], [4.764, 0.912, 14.416], [4.728, 0.875, 11.181], [1.61, 4.571, 11.793], [1.617, 4.482, 13.662], [3.178, 3.65, 14.39], [3.155, 3.652, 11.12], [0.028, 1.837, 17.048], [0.018, 1.832, 18.999], [1.598, 0.903, 19.638], [1.608, 0.913, 16.362], [0.006, 1.829, 22.225], [0.004, 1.833, 24.178], [1.595, 0.916, 24.822], [1.598, 0.908, 21.589], [-0.003, 1.837, 27.418], [-0.008, 1.84, 29.374], [1.588, 0.921, 30.001], [1.59, 0.921, 26.775], [-1.577, 4.579, 17.0], [-1.582, 4.582, 18.968], [0.005, 3.666, 19.638], [0.017, 3.661, 16.348], [-1.583, 4.586, 22.235], [-1.586, 4.589, 24.185], [0.005, 3.669, 24.822], [0.005, 3.668, 21.589], [-1.592, 4.593, 27.41], [-1.596, 4.597, 29.36], [-0.005, 3.682, 30.0], [0.001, 3.673, 26.775], [3.177, 1.835, 17.064], [3.182, 1.833, 19.008], [4.783, 0.908, 19.619], [4.781, 0.907, 16.53], [3.191, 1.829, 22.224], [3.186, 1.833, 24.178], [4.777, 0.915, 24.819], [4.781, 0.911, 21.578], [3.184, 1.837, 27.415], [3.182, 1.84, 29.366], [4.767, 0.922, 30.027], [4.774, 0.919, 26.771], [1.601, 4.56, 17.052], [1.6, 4.572, 19.001], [3.195, 3.668, 19.639], [3.189, 3.655, 16.36], [1.598, 4.587, 22.225], [1.595, 4.589, 24.178], [3.185, 3.67, 24.82], [3.192, 3.669, 21.59], [1.591, 4.596, 27.413], [1.587, 4.602, 29.365], [3.179, 3.681, 30.001], [3.181, 3.674, 26.773]]}, "run_times": ["r²SCAN+rVV10 relaxation of a strained layer in VASP, 2 runs (4 to 32 atoms): 84 to 1,580 s each on 16 vCPUs (AMD EPYC, Intel Xeon).", "r²SCAN and HSE06 levels of a strained layer in VASP, 2 runs (4 to 32 atoms): 319 to 1,500 s each on 16 vCPUs (AMD EPYC).", "r²SCAN levels of a strained layer, without and with spin–orbit coupling, in VASP, 2 runs (4 to 32 atoms): 88 to 981 s each on 16 vCPUs (AMD EPYC).", "r²SCAN relaxation of the superlattice in VASP, 3 runs (96 atoms): 1,553 to 4,696 s each on 60 vCPUs (AMD EPYC, Intel Xeon)."]}